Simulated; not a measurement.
{"formula": "Ca4Al6O12S", "space_group": "I-43m", "property": "piezoelectric response", "method": {"name": "r²SCAN, from the Berry phases and stresses of strained cells, the Born charges and the vibrations at Γ, at 0 K", "program": "dft", "known_error": "In our tests of r²SCAN on three crystals like wurtzite, d₃₃ was 2 to 20% from the measured one, and a soft crystal's coefficients, or those whose electrons' and atoms' parts largely cancel, can be much further off."}, "notes": ["The coefficients are the independent ones of one domain, in Voigt's notation, with x along a and y in the plane of a and b. e is for a held strain, and d for a free crystal.", "The remaining notes are on the crystal's structure and ground state.", "The gap in r²SCAN is typically 20 to 30% too narrow, by our tests."], "values": {"largest_longitudinal_e_C_per_m2": 0.54, "largest_longitudinal_d_pC_per_N": 7.0, "largest_shear_d_pC_per_N": 12.2, "size_of_hydrostatic_d_pC_per_N": 0.0, "largest_longitudinal_g_mV_m_per_N": 102, "largest_thickness_coupling_k2_percent": 3.1, "largest_shear_thickness_coupling_k2_percent": 8.3, "largest_clamped_film_e31f_C_per_m2": 0.54, "largest_harvesting_figure_GPa": 4.4, "e_C_per_m2": {"e14": 0.47}, "d_pC_per_N": {"d14": 12.2}, "elastic_constants_GPa": {"C11": 126, "C12": 80.3, "C44": 38.7}}, "structure": {"cell": {"a": 9.023}, "sites": [["Ca", "8c", 0.1777, 0.1777, 0.1777], ["Al", "12d", 0.25, 0.5, 0], ["O", "24g", 0.1461, 0.1461, 0.4253], ["S", "2a", 0, 0, 0]], "relaxed_in": "r²SCAN", "starting_structure": "a calculated one from the Materials Project"}, "ground_state": {"method": "r²SCAN", "program": "dft", "energy_above_hull_meV_per_atom": 11, "magnetic_order": "none"}, "notes_on_the_results": {"notes": ["The longitudinal e is largest in size along [111], at +0.54 C/m². Of that, −0.07 comes from the electrons with the atoms held, and +0.61 from the atoms' shifts, to which the vibration at 94 cm⁻¹ (63% O and 29% Ca, by kinetic energy) gives +0.35.", "A plate's most nearly longitudinal thickness vibration has a coupling k² of up to 3.1%, with the plate's normal along [111]. Along it, the static permittivity with the cell held is 7.1, and the stiffness against stretching is 147 GPa. A shear thickness vibration's k² is up to 8.3%, with the normal along [110]. Its motion is along (x, y, z) = (0.00, 0.00, 1.00), with an e of 0.47 C/m² in size and a stiffness at zero field of 38.7 GPa. The static permittivity along that normal is 7.1.", "In a film that its substrate holds in the plane, the transverse coefficient e₃₁,f, which is the charge on its faces for a stretch in the plane, is up to 0.54 C/m² in size, with the film's normal along (x, y, z) = (0.55, 0.55, 0.63). With that normal, e₃₁,f is −0.54 C/m² for a stretch along (x, y, z) = (0.71, −0.71, 0.00), against −0.50 for one across that. Of the −0.54, +0.07 comes from the electrons with the atoms held, and −0.61 from the atoms' shifts, to which the vibration at 94 cm⁻¹ (63% O and 29% Ca, by kinetic energy) gives −0.35. The harvesting figure e₃₁,f²/ε is up to 4.4 GPa, with the normal along (x, y, z) = (0.55, 0.55, 0.63), where the film's relative permittivity is 7.3.", "In size, the largest longitudinal d is 7.0 pC/N, along [111]. The largest voltage coefficient g of a plate with electrodes on its faces, which is d over the free crystal's permittivity, both along its normal, is 102 mV m/N, along [111]. The largest shear coefficient of any cut is 12.2 pC/N in size, with the field along [001], and the shear in the plane normal to the field. The crystal isn't polar, so an equal pressure on all sides gives no polarisation."]}, "run_times": {"this_property": ["r²SCAN DFPT Γ-point phonons, permittivity and Born charges with their ground state (23 atoms, 3×3×3 k-mesh, 3×3×3 k-mesh for the density and further k-points of its own for the field's response): 42 s on 16 vCPUs (AMD EPYC).", "r²SCAN single point with Berry-phase polarisation, 3 runs (23 atoms, 4×4×4 k-mesh): 58 to 89 s each on 4 vCPUs (Intel Xeon), summing to 3.9 min.", "Together these used 27 vCPU-minutes."]}}